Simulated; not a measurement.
{"title": "Co-reactant's ligand exchange, on β-Si₃N₄(0001) with 6.0 NH₂ and 6.0 NH per nm²: first Ti(NMe₂)₄ binds at N–H and loses NMe₂ as HNMe₂; then NH₃ replaces the grafted group's NMe₂ with NH₂, releasing HNMe₂ (twice); and in this step NH₃ replaces the grafted group's NMe₂ with NH₂, releasing HNMe₂", "sort": "co-reactant's ligand exchange", "process": "Steps of this sort occur in a co-reactant's half-cycle of atomic layer deposition. These molecules and this surface are one of many combinations that were calculated for comparison, and need not be a working process.", "equation": "N–Ti(NH₂)₂(NMe₂)* + NH₃ → N–Ti(NH₂)₃* + HNMe₂", "notation": "A star marks what is bound to the surface. The atoms before a grafted atom count the surface's hydrogens that its ligands have taken, and it may be bonded to more. NMe₂ is dimethylamido.", "surface": "β-Si₃N₄(0001) with 6.0 NH₂ and 6.0 NH per nm², carrying the product of N–H* + Ti(NMe₂)₄ → N–Ti(NMe₂)₃* + HNMe₂, and then of N–Ti(NMe₂)₃* + NH₃ → N–Ti(NH₂)(NMe₂)₂* + HNMe₂, and then of N–Ti(NH₂)(NMe₂)₂* + NH₃ → N–Ti(NH₂)₂(NMe₂)* + HNMe₂. Its Ti atom is bonded to one NH of the face's own", "molecules": ["Ti(NMe₂)₄, tetrakis(dimethylamido)titanium (TDMAT)", "NH₃, ammonia", "HNMe₂, dimethylamine"], "series": [{"series": "on β-Si₃N₄(0001) with 6.0 NH₂ and 6.0 NH per nm²: first M(NMe₂)₄ binds at N–H and loses NMe₂ as HNMe₂; then NH₃ replaces the grafted group's NMe₂ with NH₂, releasing HNMe₂ (twice); and in this step NH₃ replaces the grafted group's NMe₂ with NH₂, releasing HNMe₂", "what_changes": "the central atom M", "here": "Ti"}, {"series": "on β-Si₃N₄(0001) with 6.0 NH₂ and 6.0 NH per nm²: first TiL₄ binds at N–H and loses L as HL; then NH₃ replaces the grafted group's L with NH₂, releasing HL (twice); and in this step NH₃ replaces the grafted group's L with NH₂, releasing HL", "what_changes": "the ligand L", "here": "NMe₂"}, {"series": "on β-Si₃N₄(0001) with 6.0 NH₂ and 6.0 NH per nm²: NH₃ replaces one NMe₂ of grafted Ti(NMe₂)₄ after another", "what_changes": "the number of ligands already replaced", "here": 2}], "method": {"slab": "The slab was cut from the bulk crystal, with five atomic planes. Its lowest layers are held at the bulk's places, and their cut bonds are capped with H. Its top was annealed with the learned potential PET-MAD-S 1.6, and r²SCAN+rVV10 then chose among several forms. The cell has r²SCAN+rVV10's own lattice constants. The crystal's own narrow channels run straight through the slab, to its held back. For this record DFT relaxed all but the 60 held atoms of the slab's 174 (TiSi₄₅C₂H₅₄N₇₂), in a periodic cell of 13.16 by 13.16 Å at 120° (1.50 nm²) that is 27.5 Å high. Any DFT that went into making the slab beforehand, as for its lattice constants, was done in our DFT code, another plane-wave PAW code.", "dft": "Plane-wave PAW DFT in VASP 6.6.1, with a cutoff of 500 eV, the Γ point alone, Gaussian smearing of 0.01 eV and a dipole correction. Each gas is one molecule in a box, at the same cutoff. The PAW datasets are VASP's C_GW_new, H_GW, N_GW_new, Si and Ti_sv_GW, whose projectors are applied in real space on slabs. Structures were converged on r²SCAN+rVV10's own forces, to 0.03 eV/Å unless a doubt says otherwise, by our optimiser, in which a learned potential only chooses the next point. Each energy is then a single point from a fresh start, with its total moment held at a whole number. Where a closed shell on a slab had orbitals that polarise easily, or a narrow gap, a start with opposed moments was tried too, and a triplet if that won, if the gap was narrow or, in r²SCAN+rVV10, if one atom had filled and empty levels close together. A molecule with a small gap was tried at other total moments. Other methods began from r²SCAN+rVV10's moments, and on a slab kept an open shell's total. The lowest state is given, and that search can miss a lower one. The values in HSE06-D3(BJ), rev-vdW-DF2 and RPBE are such single points on r²SCAN+rVV10's structures, and not those methods' own minima or saddles. RPBE has no dispersion term, so can put a state that dispersion binds, as it does a large adsorbed molecule, far too high. Short launches in RPBE start each run, seed its spins, and print the charges of r²SCAN+rVV10's orbitals, which they then hold still. Their energies and forces, of which VASP can warn, aren't used.", "search": "Paths were searched with the potential PET-MAD (PET-MAD-S 1.6, learned from r²SCAN without spin), with D3(BJ) added. From 4 choices of reacting atoms it relaxed 190 poses with the bonds half made, tried to climb from 32 of them to saddles, and drove the bonds from 20 other starts, and found 48 paths, repeats included. The choices were of these sorts: at the grafted Ti, with the molecule's hydrogen going straight to the NMe₂; at the grafted Ti, with the molecule's proton passed on by an NH₂ bonded to one Si; at the grafted Ti, with the molecule's proton passed on by an NH bonded to two Si; at the grafted Ti, with the molecule's proton passed on by an NH bonded to one Si and one Ti. A second learned potential made 148 further searches for saddles and relaxed 200 poses of the adsorbed gas. The path that is given began as the second potential's proposal. 5 of the lowest paths were then tried in DFT. The record gives one that runs downhill from the gas if there is one, and otherwise the lowest, preferring those without side reactions. Each saddle has a negative curvature in DFT, and was followed down on both sides. A lower path, or another reaction altogether, may exist. Any barrier between the gas and the path's start wasn't searched for in DFT.", "clusters": "A value “on a cluster” is the slab's in HSE06-D3(BJ), plus the named method's less HSE06-D3(BJ)'s on C2H15N5Ti, which is cut from each structure around the reacting atoms, with H on its 1 cut bonds. A gas is its own cluster. Those runs are PySCF's, all-electron and scalar-relativistic (X2C), with density fitting and no counterpoise correction. The functionals are in x2c-TZVPPall with added diffuse functions, and the VV10 and rVV10 terms are evaluated on densities that were converged without them. CCSD(T) is on restricted Hartree–Fock orbitals in x2c-TZVPPall, with a frozen core, and without the empty natural orbitals that MP2 and HSE06 hardly fill. MP2 adds those orbitals and the step to x2c-QZVPPall with diffuse functions, without extrapolating. Whatever the cluster leaves out, such as most of a molecule's binding by dispersion, stays the hybrid's. As a test of the cut, the change from r²SCAN+rVV10 to HSE06-D3(BJ) in the barrier differs by 0.04 eV between cluster and slab, or 4% of that value. In six other cases, ωB97M-V's values on a cluster lay a mean 0.07 eV (6%) from its values on the whole slab in our DFT code, mostly binding more, and 0.19 eV (25%) for one adsorption.", "zero_point_terms": "They are harmonic, from the vibrations of 11 atoms at and around the reacting bonds, with all the others held. Each is for r²SCAN+rVV10's own states, and needn't suit a method whose value is between others. None is given for a value whose free molecule isn't wholly among those atoms. DFT's are from central differences of 0.03 Å, which soften the turning of an X–H, so that a free H₂'s or HF's reads up to about 200i cm⁻¹. "}, "known_errors": ["This sort of step missed our check against measurements. Against 4 measured apparent activation energies, of silanes with silica's OH and of water with Al–CH₃, with zero-point terms added, r²SCAN+rVV10 was off by 0.27 eV on average (31% of their mean size), and too low in 2. On the same structures the error was 0.26 eV (30%) in HSE06-D3(BJ), 0.28 eV (33%) in rev-vdW-DF2, 0.48 eV (56%) in RPBE. Of 5 differences over 0.3 eV between those cases, r²SCAN+rVV10 had the right sign in 3, and was off by 0.45 eV (55%) on average. One reference was measured in supercritical CO₂, and one is our slope through two measured rates. No barrier of a metal precursor, or on a nitride, was checked. As a rough test of energies, one molecule's ligand exchanges in r²SCAN+rVV10 released this share of a whole cycle's measured heat, which includes the film's condensation: 72% for Al₂O₃. These checks, and any counts of repeated searches, are from calculations in our DFT code, another code. On our DFT code's structures for 81 cases, VASP's barriers and energies differed from that code's by a mean 0.016 eV in r²SCAN+rVV10 (1.4% of their mean size), by 0.009 eV or less in HSE06-D3(BJ) and RPBE (under 1%), and by 0.031 eV in rev-vdW-DF2 (3%). In the 38 quickest of 64 cases that were repeated whole, r²SCAN+rVV10's values differed by a median 0.013 eV (1%). But three of those searches ended with another path or site, and had values up to fourfold, or 1.5 eV, apart.", "In 97 random steps of this kind, searched with one potential, a second search with twice the tries found a path more than 0.1 eV lower, or one with no barrier, in 16, where barriers averaged 0.9 eV. Three slower ones hadn't ended, and neither search can find a mechanism that wasn't among its routes.", "In our DFT code, a finer k-mesh moved barriers and reaction energies by under 0.01 eV on average (under 1%), and by 0.17 eV at most.", "Energies are electronic ones, extrapolated to no smearing, with no zero-point, thermal or entropy terms and no spin–orbit coupling. They hold for this slab and coverage, and the slab's size wasn't varied for this case."], "reacting_bonds": {"site_and_mechanism": "at the grafted Ti, with the molecule's hydrogen going straight to the NMe₂", "bonds_to_form": ["H176–N160", "Ti158–N175"], "bonds_to_break": ["N175–H176"], "bonds_free_to_break_or_stay": ["Ti158–N160"]}, "outcome": "One saddle was found on the path.", "values": [{"quantity": "barrier", "definition": "The energy of the saddle less that of the adsorbed complex. The path itself starts 0.28 eV above the latter, and no barrier between those two was calculated.", "eV": {"r²SCAN+rVV10": 0.98, "CCSD(T) on a cluster": 1.1, "HSE06-D3(BJ)": 1.0, "rev-vdW-DF2": 0.97, "RPBE": 1.13, "ωB97M-V on a cluster": 1.08}, "agreement": "The slab's 3 methods with dispersion span 0.03 eV, or 3% of r²SCAN+rVV10's value.", "zero_point_term_to_add_eV": {"r²SCAN+rVV10": -0.16}}, {"quantity": "saddle's energy from the gas", "definition": "The energy of the saddle less that of the reactants apart. It's negative where the saddle lies below the gas's level.", "eV": {"r²SCAN+rVV10": 0.45, "CCSD(T) on a cluster": 0.55, "HSE06-D3(BJ)": 0.55, "rev-vdW-DF2": 0.54, "RPBE": 1.23, "ωB97M-V on a cluster": 0.58}, "agreement": "The slab's 3 methods with dispersion agree on the sign, and span 0.10 eV, or 22% of r²SCAN+rVV10's value. RPBE, without dispersion, has the same sign as r²SCAN+rVV10.", "zero_point_term_to_add_eV": {"r²SCAN+rVV10": -0.05}}, {"quantity": "reverse barrier", "definition": "The energy of the saddle less that of the path's end.", "eV": {"r²SCAN+rVV10": 0.36, "CCSD(T) on a cluster": 0.47, "HSE06-D3(BJ)": 0.34, "rev-vdW-DF2": 0.32, "RPBE": 0.22, "ωB97M-V on a cluster": 0.45}, "agreement": "The slab's 3 methods with dispersion span 0.04 eV, or 11% of r²SCAN+rVV10's value.", "zero_point_term_to_add_eV": {"r²SCAN+rVV10": -0.14}}, {"quantity": "largest rise", "definition": "Each method's own largest rise from one state to a later one, between the reactants and the products, among the states that it calculated. In r²SCAN+rVV10 it's from the adsorbed complex to the saddle.", "eV": {"r²SCAN+rVV10": 0.98, "CCSD(T) on a cluster": 1.1, "HSE06-D3(BJ)": 1.0, "rev-vdW-DF2": 0.97, "RPBE": 1.23, "ωB97M-V on a cluster": 1.08}, "agreement": "The slab's 3 methods with dispersion span 0.03 eV, or 3% of r²SCAN+rVV10's value.", "zero_point_term_to_add_eV": {"r²SCAN+rVV10": -0.16}}, {"quantity": "adsorption energy", "definition": "The energy of the adsorbed complex less that of the reactants apart. It's negative where the gas binds, before it reacts. Only places near the reacting sites were searched.", "eV": {"r²SCAN+rVV10": -0.53, "CCSD(T) on a cluster": -0.54, "HSE06-D3(BJ)": -0.45, "rev-vdW-DF2": -0.44, "RPBE": 0.1, "ωB97M-V on a cluster": -0.5}, "agreement": "The slab's 3 methods with dispersion agree on the sign, and span 0.09 eV, or 17% of r²SCAN+rVV10's value. RPBE, without dispersion, has the opposite sign to r²SCAN+rVV10.", "zero_point_term_to_add_eV": {"r²SCAN+rVV10": 0.11}}, {"quantity": "reaction energy", "definition": "The energy of the products apart less that of the reactants apart. It's negative where the step releases energy. The surface after was relaxed from this path's end, and may not be in its lowest form.", "eV": {"r²SCAN+rVV10": 0.31, "CCSD(T) on a cluster": 0.32, "HSE06-D3(BJ)": 0.29, "rev-vdW-DF2": 0.28, "RPBE": -0.04, "ωB97M-V on a cluster": 0.24}, "agreement": "The slab's 3 methods with dispersion agree on the sign, and span 0.03 eV, or 10% of r²SCAN+rVV10's value. RPBE, without dispersion, has the opposite sign to r²SCAN+rVV10."}, {"quantity": "reaction energy before anything leaves", "definition": "The energy of the path's end less that of the reactants apart.", "eV": {"r²SCAN+rVV10": 0.09, "CCSD(T) on a cluster": 0.08, "HSE06-D3(BJ)": 0.21, "rev-vdW-DF2": 0.22, "RPBE": 1.01, "ωB97M-V on a cluster": 0.13}, "agreement": "The slab's 3 methods with dispersion agree on the sign, and span 0.13 eV. RPBE, without dispersion, has the same sign as r²SCAN+rVV10.", "zero_point_term_to_add_eV": {"r²SCAN+rVV10": 0.09}}, {"quantity": "desorption energy of what leaves", "definition": "The energy of the products apart less that of the path's end. It includes the surface's relaxation afterwards, and no barrier to it was searched for.", "eV": {"r²SCAN+rVV10": 0.22, "CCSD(T) on a cluster": 0.24, "HSE06-D3(BJ)": 0.08, "rev-vdW-DF2": 0.06, "RPBE": -1.05, "ωB97M-V on a cluster": 0.11}, "agreement": "The slab's 3 methods with dispersion agree on the sign, and span 0.16 eV, or 73% of r²SCAN+rVV10's value. RPBE, without dispersion, has the opposite sign to r²SCAN+rVV10."}], "rate_constants": {"about": "log₁₀ of rates in s⁻¹ over one saddle at one site, by harmonic transition-state theory. Each takes its method's energies, and r²SCAN+rVV10's quantum vibrations of the atoms that the zero-point terms cover, with those under 50 cm⁻¹ raised to that. The spread is that of the methods with dispersion. It isn't the whole error, since tunnelling, other paths, anharmonic motion and the other atoms' entropy are left out. None is given where a barrier is too low for the theory, or from a molecule that the method binds by under 3kT. They haven't been checked against measurements, and aren't rates of growth or etching.", "tables": [{"of": "From the gas over the saddle. It's for a free site and an ideal gas at 1 Torr, and holds while adsorbed molecules mostly desorb again. None is given where they would mostly fill the site.", "rates": [{"celsius": 100, "log10_per_second": {"r²SCAN+rVV10": -3.2, "CCSD(T) on a cluster": -4.6, "HSE06-D3(BJ)": -4.5, "rev-vdW-DF2": -4.4, "RPBE": -13.8, "ωB97M-V on a cluster": -5.0}, "spread_in_decades": 1.8}, {"celsius": 200, "log10_per_second": {"r²SCAN+rVV10": -2.1, "CCSD(T) on a cluster": -3.2, "HSE06-D3(BJ)": -3.1, "rev-vdW-DF2": -3.0, "RPBE": -10.4, "ωB97M-V on a cluster": -3.5}, "spread_in_decades": 1.4}, {"celsius": 300, "log10_per_second": {"r²SCAN+rVV10": -1.3, "CCSD(T) on a cluster": -2.2, "HSE06-D3(BJ)": -2.1, "rev-vdW-DF2": -2.1, "RPBE": -8.2, "ωB97M-V on a cluster": -2.5}, "spread_in_decades": 1.2}, {"celsius": 400, "log10_per_second": {"r²SCAN+rVV10": -0.7, "CCSD(T) on a cluster": -1.5, "HSE06-D3(BJ)": -1.5, "rev-vdW-DF2": -1.4, "RPBE": -6.6, "ωB97M-V on a cluster": -1.7}, "spread_in_decades": 1.0}]}, {"of": "From the adsorbed complex over the saddle. The molecule can desorb instead, so this doesn't rank gases by how readily they react.", "rates": [{"celsius": 100, "log10_per_second": {"r²SCAN+rVV10": 1.6, "CCSD(T) on a cluster": 0.1, "HSE06-D3(BJ)": 1.4, "rev-vdW-DF2": 1.7, "RPBE": null, "ωB97M-V on a cluster": 0.3}, "spread_in_decades": 1.6}, {"celsius": 200, "log10_per_second": {"r²SCAN+rVV10": 4.0, "CCSD(T) on a cluster": 2.8, "HSE06-D3(BJ)": 3.8, "rev-vdW-DF2": 4.1, "RPBE": null, "ωB97M-V on a cluster": 3.0}, "spread_in_decades": 1.3}, {"celsius": 300, "log10_per_second": {"r²SCAN+rVV10": 5.6, "CCSD(T) on a cluster": 4.6, "HSE06-D3(BJ)": 5.5, "rev-vdW-DF2": 5.7, "RPBE": null, "ωB97M-V on a cluster": 4.7}, "spread_in_decades": 1.1}, {"celsius": 400, "log10_per_second": {"r²SCAN+rVV10": 6.7, "CCSD(T) on a cluster": 5.9, "HSE06-D3(BJ)": 6.6, "rev-vdW-DF2": 6.8, "RPBE": null, "ωB97M-V on a cluster": 6.0}, "spread_in_decades": 0.9}]}, {"of": "Backwards from the path's end over the saddle. The molecule can desorb instead, so this doesn't rank gases by how readily they react.", "rates": [{"celsius": 100, "log10_per_second": {"r²SCAN+rVV10": 9.7, "CCSD(T) on a cluster": 8.2, "HSE06-D3(BJ)": null, "rev-vdW-DF2": null, "RPBE": null, "ωB97M-V on a cluster": null}}, {"celsius": 200, "log10_per_second": {"r²SCAN+rVV10": 10.4, "CCSD(T) on a cluster": 9.2, "HSE06-D3(BJ)": null, "rev-vdW-DF2": null, "RPBE": null, "ωB97M-V on a cluster": null}}, {"celsius": 300, "log10_per_second": {"r²SCAN+rVV10": 10.8, "CCSD(T) on a cluster": 9.8, "HSE06-D3(BJ)": null, "rev-vdW-DF2": null, "RPBE": null, "ωB97M-V on a cluster": null}}, {"celsius": 400, "log10_per_second": {"r²SCAN+rVV10": 11.2, "CCSD(T) on a cluster": 10.3, "HSE06-D3(BJ)": null, "rev-vdW-DF2": null, "RPBE": null, "ωB97M-V on a cluster": null}}]}]}, "notes": ["A separate search over sites and conformers found no product of this equation alone that lies more than 0.05 eV below this path's.", "HSE06-D3(BJ)'s exact exchange is on VASP's coarser grid (PRECFOCK = Fast). "], "states": {"about": "All of these are r²SCAN+rVV10's, unless a key names another method. An atom's number is its place in the cell, and a bonded neighbour is any atom within about 1.3 times the sum of the covalent radii, which at a saddle can be a mere contact. Energies count from the surface before the step, with any arriving gas far away. An imaginary wavenumber is from DFT's curvature along a direction that the optimiser's model gave, so its size is roughly a lower limit. Stiff vibrations are the harmonic ones above 1300 cm⁻¹, of the atoms around the reacting bonds alone. A slab's gap and edges are those of the whole thin slab at its k-points, surface states and underside included, so they aren't the material's own. Where a molecule has no bound empty level, its LUMO is a state of its box. The dipole is the whole cell's, and is positive where its positive end is on top. Bader's charges are from VASP's smooth valence density, in basins that critic2 found, and in tests lay up to 0.23 e from those of our DFT code (about 6% of Si's, and 10% of H's). ", "in_order": [{"state": "the surface before the step", "is": "a minimum", "lengths_Å": {"Ti158–N160": 1.89}, "bonded_neighbours_Å": {"Ti158": "N160 1.89, N168 1.90, N133 1.91, N172 1.92", "N160": "C161 1.44, C159 1.45, Ti158 1.89"}, "bader_charges_e": {"Ti158": 2.1, "N160": -1.25}, "gap_eV": {"r²SCAN+rVV10": 3.15, "HSE06-D3(BJ)": 4.13}, "band_edges_from_the_vacuum_eV": {"r²SCAN+rVV10": {"highest_filled": -4.43, "lowest_empty": -1.28}, "HSE06-D3(BJ)": {"highest_filled": -5.03, "lowest_empty": -0.9}}, "dipole_e_Å": 0.6}, {"state": "the arriving gas", "is": "a molecule of NH₃", "lengths_Å": {"N175–H176": 1.01}, "stiff_vibrations_per_cm": [1663, 1665, 3449, 3570, 3574], "bonded_neighbours_Å": {"N175": "H177 1.01, H176 1.01, H178 1.01", "H176": "N175 1.01"}, "bader_charges_e": {"N175": -1.23, "H176": 0.41}, "homo_lumo_gap_eV": {"r²SCAN+rVV10": 6.21, "HSE06-D3(BJ)": 6.75}}, {"state": "the adsorbed complex", "is": "a minimum off the path, the lowest that was found with the gas whole, which may lie at another site", "energy_eV": -0.53, "lengths_Å": {"N175–H176": 1.02, "N175–Ti158": 2.34, "H177–N151": 2.12}, "stiff_vibrations_per_cm": [1659, 1677, 3306, 3400, 3514], "bonded_neighbours_Å": {"N151": "H157 1.02, H154 1.02, Si93 1.75", "Ti158": "N133 1.92, N160 1.94, N172 1.95, N168 1.95, N175 2.34", "N175": "H178 1.02, H176 1.02, H177 1.03, Ti158 2.34", "H176": "N175 1.02", "H177": "N175 1.03"}, "bader_charges_e": {"N151": -1.64, "Ti158": 2.15, "N175": -1.32, "H176": 0.45, "H177": 0.48, "sum over the atoms from the gas": 0.03}, "gap_eV": {"r²SCAN+rVV10": 2.98, "HSE06-D3(BJ)": 4.08}, "dipole_e_Å": 0.56}, {"state": "the path's start", "is": "a minimum", "energy_eV": -0.25, "lengths_Å": {"H176–N160": 3.05, "Ti158–N175": 2.36, "N175–H176": 1.01, "Ti158–N160": 1.92}}, {"state": "the saddle", "is": "a saddle", "energy_eV": 0.45, "lengths_Å": {"H176–N160": 1.25, "Ti158–N175": 2.22, "N175–H176": 1.36, "Ti158–N160": 2.11}, "angles_deg": {"N175–H176–N160": 145, "Ti158–N160–H176": 75, "H176–N175–Ti158": 69, "N160–Ti158–N175": 70}, "imaginary_wavenumber_per_cm": 1170, "stiff_vibrations_per_cm": [1501, 1641, 1681, 3472, 3568], "bonded_neighbours_Å": {"Ti158": "N172 1.91, N168 1.92, N133 1.92, N160 2.11, N175 2.22", "N160": "H176 1.25, C159 1.45, C161 1.45, Ti158 2.11", "N175": "H177 1.01, H178 1.01, H176 1.36, Ti158 2.22", "H176": "N160 1.25, N175 1.36"}, "bader_charges_e": {"Ti158": 2.16, "N160": -1.28, "N175": -1.38, "H176": 0.5}, "gap_eV": {"r²SCAN+rVV10": 2.58, "HSE06-D3(BJ)": 3.76}, "dipole_e_Å": 0.54}, {"state": "the path's end", "is": "a minimum", "energy_eV": 0.09, "lengths_Å": {"H176–N160": 1.02, "Ti158–N175": 2.0, "N175–H176": 2.34, "Ti158–N160": 2.21}, "stiff_vibrations_per_cm": [1486, 1523, 3426, 3471, 3566], "bonded_neighbours_Å": {"Ti158": "N172 1.92, N168 1.93, N133 2.00, N175 2.00, N160 2.21", "N160": "H176 1.02, C159 1.47, C161 1.47, Ti158 2.21", "N175": "H177 1.01, H178 1.01, Ti158 2.00", "H176": "N160 1.02"}, "bader_charges_e": {"Ti158": 2.17, "N160": -1.24, "N175": -1.37, "H176": 0.47}, "gap_eV": {"r²SCAN+rVV10": 2.64, "HSE06-D3(BJ)": 3.79}, "dipole_e_Å": 0.72}, {"state": "the surface after the step", "is": "a minimum", "lengths_Å": {"Ti158–N175": 1.91}, "stiff_vibrations_per_cm": [1517, 3451, 3565], "bonded_neighbours_Å": {"Ti158": "N133 1.87, N175 1.91, N172 1.91, N168 1.92", "N175": "H178 1.01, H177 1.02, Ti158 1.91"}, "bader_charges_e": {"Ti158": 2.12, "N175": -1.39}, "gap_eV": {"r²SCAN+rVV10": 2.96, "HSE06-D3(BJ)": 4.05}, "band_edges_from_the_vacuum_eV": {"r²SCAN+rVV10": {"highest_filled": -4.31, "lowest_empty": -1.35}, "HSE06-D3(BJ)": {"highest_filled": -4.91, "lowest_empty": -0.86}}, "dipole_e_Å": 0.7}, {"state": "the leaving gas", "is": "a molecule of C₂H₇N", "lengths_Å": {"H176–N160": 1.01}, "stiff_vibrations_per_cm": [1473, 3490], "bonded_neighbours_Å": {"N160": "H176 1.01, C159 1.45, C161 1.45", "H176": "N160 1.01"}, "bader_charges_e": {"N160": -1.14, "H176": 0.39}, "homo_lumo_gap_eV": {"r²SCAN+rVV10": 5.13, "HSE06-D3(BJ)": 5.61}}]}, "structures": {"about": "Positions in Å of the reacting groups and the atoms that hold them, with the vacuum along +z. The slab is periodic in its plane, so two bonded atoms may be printed a cell apart. The minima and saddles are r²SCAN+rVV10's.", "the path's start": "N133 1.96 8.92 14.47; Ti158 1.76 9.06 16.38; C159 4.53 8.23 16.74; N160 3.15 7.91 17.03; C161 3.02 6.69 17.80; H162 4.59 9.19 16.22; H163 4.99 7.47 16.08; H164 5.14 8.30 17.65; H165 3.51 6.77 18.79; H166 1.97 6.45 17.95; H167 3.50 5.84 17.28; N168 2.16 10.98 16.40; N172 0.07 8.16 16.66; N175 1.34 9.62 18.63; H176 1.17 8.79 19.18; H177 2.20 10.05 18.97; H178 0.58 10.27 18.79", "the saddle": "N133 1.89 8.92 14.49; Ti158 1.72 9.18 16.39; C159 4.47 7.91 16.44; N160 3.14 7.75 17.02; C161 2.71 6.37 17.11; H162 4.76 8.96 16.48; H163 4.50 7.59 15.39; H164 5.22 7.32 16.99; H165 3.49 5.75 17.59; H166 1.80 6.31 17.71; H167 2.50 5.94 16.12; N168 2.18 11.04 16.37; N172 -0.02 8.48 16.78; N175 2.05 9.34 18.58; H176 2.87 8.40 18.04; H177 2.50 10.15 18.99; H178 1.40 8.97 19.26", "the path's end": "N133 1.93 8.96 14.54; Ti158 1.66 9.25 16.49; C159 4.48 7.90 16.21; N160 3.23 7.75 16.95; C161 2.73 6.37 16.96; H162 4.81 8.94 16.29; H163 4.32 7.66 15.17; H164 5.27 7.24 16.60; H165 3.51 5.67 17.32; H166 1.85 6.31 17.61; H167 2.45 6.08 15.95; N168 2.11 11.12 16.31; N172 -0.04 8.37 16.67; N175 1.64 9.56 18.47; H176 3.34 8.06 17.92; H177 2.09 10.32 18.96; H178 1.07 9.05 19.14"}, "run_times": ["search for the lowest product with the learned potential PET-MAD and D3(BJ), 4 runs (178 to 196 atoms): 564 to 1,886 s each on 16 vCPUs (AMD EPYC, Intel Xeon).", "first guesses at the step's saddles with the learned potential PET-MAD and D3(BJ), 4 runs (178 to 196 atoms): 602 to 1,939 s each on 16 vCPUs (AMD EPYC, Intel Xeon).", "relaxations with a learned potential, and not DFT, 5 runs (168 to 186 atoms): 55 to 69 s each on one shared H100.", "checks of the proposed structures with the learned potential PET-MAD and D3(BJ), 5 runs (178 to 196 atoms): 88 to 596 s each on 8 vCPUs (AMD EPYC, Intel Xeon).", "search for the step's paths with the learned potential PET-MAD and D3(BJ) (178 atoms): 8,112 s on 16 vCPUs (AMD EPYC).", "searches for saddles and their ends with a learned potential, and not DFT, 3 runs (178 atoms): 19 to 374 s each on one shared H100.", "single points of a molecule or a capped cluster in HSE06-D3(BJ), ωB97M-V, r²SCAN+rVV10, in a triple-zeta basis, in PySCF, 7 runs (4 to 23 atoms): 7 to 197 s each on 8 vCPUs (AMD EPYC, Intel Xeon).", "CCSD(T) of a molecule or a capped cluster in a triple-zeta basis, with MP2 in a quadruple-zeta one, in PySCF, 4 runs (19 to 23 atoms): 375 to 1,389 s each on 16 vCPUs (AMD EPYC, Intel Xeon).", "CCSD(T) of a molecule or a capped cluster in a triple-zeta basis, with MP2 in a quadruple-zeta one, in PySCF, 3 runs (4 to 13 atoms): 7 to 165 s each on 8 vCPUs (AMD EPYC, Intel Xeon)."]}